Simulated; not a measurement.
{"formula": "ScFeC2", "space_group": "P4/nmm", "property": "altermagnetism and spin splitting", "method": {"name": "r²SCAN", "program": "dft", "known_error": "Its classing of a given order agreed with a second analysis for all 137 antiferromagnets in our tests, so it is as sure as the calculated order and structure."}, "notes": ["The remaining notes are on the crystal's structure and ground state.", "r²SCAN puts the magnetic metals Cr, Fe and Co too low in energy beside many of their compounds, so one that has been made can seem unstable, most of all where that element is among its competing phases.", "r²SCAN can give a metal moments that are too large, or that the real one lacks, and can choose the wrong order."], "caution": "The crystal's structure or ground state is in some doubt; see the notes after the results.", "structure": {"origin_choice": 2, "cell": {"a": 3.328, "c": 7.491}, "sites": [["Sc", "2c", 0.25, 0.25, 0.3484], ["Fe", "2a", 0.75, 0.25, 0], ["C", "2c", 0.25, 0.25, 0.6421], ["C", "2c", 0.25, 0.25, 0.8266]], "relaxed_in": "r²SCAN", "starting_structure": "a calculated one from the Materials Project"}, "values": {"is_altermagnet": false, "largest_spin_moment_within_a_sphere_μB": 2.14}, "ground_state": {"method": "r²SCAN", "program": "dft", "energy_above_hull_meV_per_atom": 38, "magnetic_order": "antiferromagnetic"}, "notes_on_the_results": {"notes": ["In the calculated order, spins are parallel out to 7.44 Å, and opposed in all of the Fe–Fe pairs at 7.49 Å and in all at 7.85 Å. The real crystal's pattern can be another.", "It isn't an altermagnet, since a translation takes one spin's atoms to the other's, which makes the two spins' bands the same at every k-point. None of the orders that were searched is one.", "The remaining notes are on the crystal's structure and ground state.", "Learned potentials relaxed some other structures of this formula and put them higher, and DFT didn't calculate them, so one may still be lower."]}}